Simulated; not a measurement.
{"formula": "ReB2", "space_group": "P6_3/mmc", "property": "the elastic constants, and the bulk, shear and Young's moduli", "method": {"name": "small strains, starting from the crystal as relaxed in MS2", "program": "VASP 6.6.1", "run_in": "MS2", "as_run": ["VASP strained the relaxed crystal, in MS2."], "in_general": "The cell is strained slightly along each independent direction, its atoms are relaxed, and the elastic constants are read from the stresses, in the ground state's own method and magnetic order. The moduli are Hill's means for a dense polycrystal at 0 K. They say how a perfect crystal gives at first, and nothing of when it yields or breaks. Our DFT code, VASP or ABINIT gives the forces and stresses, and our own scripts fit the constants to them. Outside our DFT code they also relax the atoms, and they correct VASP's stress for its cutoff."}, "notes": ["VASP strained the relaxed crystal, in MS2."], "structure": {"cell": {"a": 2.882, "c": 7.48}, "sites": [["Re", "2c", "1/3", "2/3", 0.25], ["B", "4f", "1/3", "2/3", 0.5462]], "relaxed_in": "MS2", "starting_structure": "a measured one from the Crystallography Open Database"}, "values": {"bulk_modulus_in_GPa": 361, "shear_modulus_in_GPa": 292, "Young's_modulus_in_GPa": 690}, "notes_on_the_results": {"notes": ["Elastic constants in GPa (atoms relaxed under strains of about 2%, x along a and y in the plane of a and b): C₁₁ = 685, C₁₂ = 173, C₁₃ = 127, C₃₃ = 1079, C₄₄ = 278.", "A polycrystal, by Hill's mean: bulk modulus 361 GPa, shear modulus 292 GPa, Young's modulus 690 GPa, Poisson's ratio 0.18."]}, "run_times": {"this_calculation": ["The learned potential PET-OMat, finite-difference Hessian to precondition DFT's relaxation, 4 runs (6 atoms): 8 to 9 s each on 4 vCPUs (AMD EPYC), summing to 33 s.", "VASP, MS2 relaxation in a fixed cell for the elastic constants, 2 runs (6 atoms, 4,761 k-points, 2 steps): 81 to 93 s each on 16 vCPUs (Intel Xeon).", "VASP, MS2 relaxation in a fixed cell for the elastic constants, 2 runs (6 atoms, 4,761 k-points): 6.8 min (3 steps) and 7.8 min (4 steps) on 32 vCPUs.", "Together these used 8.6 vCPU-hours."]}}